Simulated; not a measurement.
{"formula": "C4H8ClNO2S", "space_group": "P2_1/c", "property": "band gap", "method": {"name": "HSE06, without phonons or spin–orbit coupling, but for the values that name the coupling", "program": "dft", "known_error": "In our tests on crystals of molecules or rare-gas atoms, HSE06's gap was 2 to 4.6 eV narrower than our G₀W₀'s and 3.8 narrower than one measured band gap, though 0.3 above one edge of absorption."}, "notes": ["HSE06's band edges were sought on its k-mesh, at points where the ground state's bands lie at or near their edges, and where its own levels pointed to a narrower gap. So a place that symmetry doesn't fix is usually taken from those bands, and is only rough.", "Coordinates of k are in the reciprocal axes of the conventional cell."], "values": {"band_gap_eV": 4.56, "gap_type": "indirect, but nearly direct", "valence_top_at": "near k = (0, 0.35, 0)", "conduction_bottom_at": "Γ", "least_direct_gap_eV": 4.57, "least_direct_gap_at": "Γ", "band_gap_with_spin_orbit_eV": 4.56}, "structure": {"cell": {"a": 5.912, "b": 7.968, "c": 14.754, "beta": 90.89}, "sites": [["C", "4e", 0.0296, 0.2185, 0.4857], ["C", "4e", 0.107, 0.6694, 0.4648], ["C", "4e", 0.1313, 0.5337, 0.3151], ["C", "4e", 0.2149, 0.1718, 0.5354], ["H", "4e", 0.0105, 0.6743, 0.0817], ["H", "4e", 0.0155, 0.5142, 0.258], ["H", "4e", 0.179, 0.0868, 0.8447], ["H", "4e", 0.2831, 0.5988, 0.2932], ["H", "4e", 0.3479, 0.0878, 0.5153], ["H", "4e", 0.3436, 0.6354, 0.5529], ["H", "4e", 0.3828, 0.6424, 0.7028], ["H", "4e", 0.4672, 0.6919, 0.1544], ["O", "4e", 0.2981, 0.5997, 0.4881], ["O", "4e", 0.3772, 0.7054, 0.6456], ["N", "4e", 0.0176, 0.634, 0.3831], ["S", "4e", 0.2268, 0.2388, 0.1395], ["Cl", "4e", 0.3628, 0.5372, 0.834]], "relaxed_in": "r²SCAN+rVV10", "starting_structure": "a measured one from the Crystallography Open Database"}, "ground_state": {"method": "r²SCAN+rVV10", "program": "dft", "energy_above_hull_meV_per_atom": 199, "band_gap_eV": 3.7, "magnetic_order": "none"}, "notes_on_the_results": {"notes": ["At their nearest, the two edges' k-points lie 0.28 Å⁻¹ apart.", "Spin–orbit coupling doesn't change the gap in r²SCAN on this structure, and so is taken not to change HSE06's."]}, "run_times": {"this_property": ["HSE06 single point with band energies (68 atoms, 8 k-points, bands at 5 k-points): 18 s on 16 vCPUs (AMD EPYC).", "r²SCAN single point, 2 runs (68 atoms): 10 s (18 k-points) and 21 s (60 k-points) on 16 vCPUs (Intel Xeon).", "r²SCAN single point with band energies, 2 runs (68 atoms, 18 k-points): 19 s (bands at 24 k-points) and 34 s (bands at 43 k-points) on 16 vCPUs (Intel Xeon).", "r²SCAN+SOC single point with band energies (68 atoms, 18 k-points, with a search for the band edges over many further k-points): 20 s on 16 vCPUs (AMD EPYC).", "Together these used 33 vCPU-minutes.", "Of these, the runs added for a study of the band edges with spin–orbit coupling (methods run: r²SCAN, r²SCAN+SOC) used 28 vCPU-minutes.", "A calculation may also rest on runs that weren't added for it."]}}